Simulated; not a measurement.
{"material": "Pnnm Pd₂B(101) on C2/c Pd₅B₂(100)", "family": "joints between two conductors", "design": {"substrate": "Pd5B2", "film": "Pd2B", "fit": 1}, "method": "One abrupt interface between two stoichiometric slabs in vacuum, at 0 K, with the film strained to the substrate. Indices are on the axes of each space group's standard setting. Each crystal was relaxed beforehand in r²SCAN+rVV10 in VASP. The learned potential PET-MAD ranked its faces and endings, and with D3 chose the arrangement, and but for magnetic metals and some other magnets set the film's thinning and inner displacements and each slab's far face, which DFT holds as they are. r²SCAN+rVV10 in our DFT code (PAW, 480 eV, dipole correction) relaxed up to 6 Å on each side of the interface, and the same atoms of each slab alone, for up to three pairs of endings. The values are those of the pair with the highest work of separation less the cost of its two cuts, which is the potential's less what the bare slabs gain in DFT. That pair's bare substrate is then looked up in a table, made once beforehand, of the slabs that this library's calculations relaxed for the same cut of that face. The lowest in the same cell and on the same k-mesh is taken, unless one on another mesh, or in a smaller cell that tiles this one, is clearly lower. Any with more paired anions is passed over. The table's slab is run as it stands, in this cell and on this k-mesh, and here it's 0.05 J/m² lower than the search's own. So the work of separation, the substrate's bare levels and the contact potential are that slab's. The bare film is the search's own, and may not be its lowest.", "check_against_measurements": {"summary": "The works were compared with published values for 30 pairs. The 6 pairs of solid elements, whose values rest on estimated surface energies, were 0.27 J/m² off (root mean square), but the 24 of a metal on a carbide, nitride or boride, mostly measured as liquid drops and then raised by 28% (the median by which the solid metals' calculated surface energies exceed their liquids' measured surface tensions), were 1.3 J/m² too high on average, and their differences hardly beat predicting none (1.15 against 1.26 J/m²). The work functions of 41 faces, nearly all of elements, were 0.31 eV off, and 0.11 eV too low on average. Works between other compounds, and the distance, are unchecked. About a fifth of the library was added after this comparison: most of its magnets, ordered alloys and semimetals, every crystal of over 24 atoms, and those with Pr, Nd or a noble gas.", "properties": {"work of separation": {"bar": "missed, with an error in a change of 1.18 J/m², against a bar of 0.45 and 1.44 for predicting no change", "least_change_taken_as_resolved": "1.45 J/m²"}, "contact potential": {"bar": "missed, with an error in a change of 0.41 eV, against a bar of 0.30 and 0.82 for predicting no change", "least_change_taken_as_resolved": "0.45 eV"}}}, "warnings": ["Nothing tests how far the two crystals would react in time, or whether this interface could be grown. Other faces, endings or oxygen contents can give very different values."], "caution": "Some of these results are doubtful; see the notes after them.", "substrate": {"formula": "Pd5B2", "space_group": "C2/c", "lattice_lengths_A": [12.818, 4.963, 5.477], "face": "(100)", "cells_in_the_ending": 1, "outer_planes_before_relaxing": "Pd₂, Pd₂B₂ at 1.3 Å, Pd₂ at 2.7 Å", "on_the_relaxed_bare_face": "each element's outermost atom lies at a depth of 0.0 Å for Pd and 1.5 Å for B", "bare_work_function_eV": 4.91}, "film": {"formula": "Pd2B", "space_group": "Pnnm", "lattice_lengths_A": [4.702, 5.133, 3.137], "face": "(101)", "cells_in_the_ending": 1, "outer_planes_before_relaxing": "Pd₂, B₂ at 0.7 Å, Pd₂ at 1.3 Å, Pd₂ at 2.6 Å", "on_the_relaxed_bare_face": "each element's outermost atom lies at a depth of 0.0 Å for Pd and 0.5 Å for B", "note": "The lattice lengths are the unstrained crystal's, and the bare levels the strained film's.", "bare_work_function_eV": 5.02}, "fit": "1 cell of Pd₂B(101) on 1 of Pd₅B₂(100), with [010] along [010], in 27.2 Å² and 58 atoms; the film is strained by −3.1% and −3.3% in the plane and +4.3% along its normal", "values": {"work_of_separation_J_per_m2": 3.82, "shortest_distance_across_A": 2.24, "contact_potential_eV": 0.11}, "standard_errors": {"work_of_separation_J_per_m2": 0.04, "shortest_distance_across_A": 0.06, "contact_potential_eV": 0.34}, "definitions": {"work_of_separation_J_per_m2": "The energy to part the interface into two relaxed slabs, with the film still strained.", "shortest_distance_across_A": "The shortest distance between an atom of the substrate and one of the film.", "contact_potential_eV": "The film's work function less the substrate's, on the bare faces that join.", "standard_errors": "Rough allowances for tied endings or joined cells, a field in a slab, charge in r²SCAN's bands or a semimetal's gap on the k-mesh. They aren't statistical, and leave out the method's own error."}, "search": ["the learned potential PET-MAD, with D3's dispersion, relaxed 48 placings of 3 pairs of endings, and has a work of separation of 4.06 J/m² for this one, against its own bare slabs", "Pd₅B₂ ends, before relaxing and in one cell of its face, in Pd₂, Pd₂B₂ at 1.3 Å, Pd₂ at 2.7 Å", "Pd₂B ends, before relaxing and in one cell of its face, in Pd₂, B₂ at 0.7 Å, Pd₂ at 1.3 Å, Pd₂ at 2.6 Å"], "other_endings": ["with Pd₅B₂ ending in Pd₂, Pd₂B₂ at 1.4 Å, Pd₂ at 2.7 Å, the search's own cells rank 0.03 J/m² behind in the same DFT, and that pair was taken no further", "with Pd₅B₂ ending in Pd₂B₂, Pd₂ at 1.5 Å, Pd₂ at 2.4 Å, the search's own cells rank 0.04 J/m² behind in the same DFT, and that pair was taken no further", "another pair of endings ties with the first, in this ranking or in the potential's alone, so its values could have come first"], "bonding": "shortest distance across 2.24 Å (B–Pd, the film's atom first); contacts within 1.17 times their covalent radii and 0.7 Å of both atoms' shortest: B–Pd 14.7 per nm² at 2.24 Å, Pd–Pd 36.8 per nm² at 2.69–2.91 Å", "structure": {"cell_A": [[4.963, 0.0, 0.0], [0.0, 5.477, 0.0], [0.0, 0.0, 38.4]], "symbols": "Pd Pd B B Pd Pd Pd Pd B B Pd Pd Pd Pd Pd Pd B B Pd Pd Pd Pd B B Pd Pd Pd Pd Pd Pd B B Pd Pd Pd Pd B B Pd Pd Pd Pd B B Pd Pd Pd Pd B B Pd Pd Pd Pd B B Pd Pd", "substrate_atoms": 28, "positions_from_the_learned_potential_A": [[3.02, 1.75, 6.91], [1.93, 4.48, 6.91], [3.75, 3.63, 7.37], [1.2, 0.89, 7.38], [4.55, 5.33, 8.2], [0.41, 2.59, 8.2], [2.89, 3.37, 9.36], [2.07, 0.63, 9.36], [3.49, 4.94, 10.64], [1.47, 2.2, 10.64], [4.49, 1.37, 10.75], [0.47, 4.11, 10.75], [2.13, 0.57, 12.02], [2.83, 3.31, 12.02], [0.44, 2.54, 13.14], [4.52, 5.28, 13.14], [1.46, 4.41, 13.48], [3.5, 1.67, 13.48], [2.23, 0.43, 14.74], [2.73, 3.17, 14.74], [0.25, 4.14, 15.56], [4.71, 1.4, 15.56], [1.02, 0.17, 16.81], [3.94, 2.9, 16.81], [2.06, 2.02, 17.19], [2.91, 4.76, 17.19], [4.62, 1.24, 18.25], [0.34, 3.98, 18.25], [0.56, 5.01, 31.49], [4.43, 2.27, 31.49], [3.73, 0.4, 31.04], [1.26, 3.14, 31.04], [2.04, 1.42, 30.25], [2.95, 4.16, 30.25], [0.52, 3.37, 28.96], [4.47, 0.63, 28.96], [3.75, 4.3, 28.26], [1.24, 1.56, 28.26], [2.01, 5.25, 27.53], [2.99, 2.51, 27.53], [0.5, 1.72, 26.27], [4.49, 4.46, 26.27], [3.74, 2.65, 25.54], [1.25, 5.4, 25.54], [2.01, 3.59, 24.82], [2.98, 0.85, 24.82], [0.52, 0.09, 23.56], [4.47, 2.82, 23.56], [3.7, 0.99, 22.84], [1.29, 3.73, 22.84], [2.04, 1.97, 22.08], [2.95, 4.71, 22.08], [0.42, 3.94, 20.94], [4.57, 1.21, 20.94], [3.95, 5.11, 19.64], [1.03, 2.37, 19.62], [1.99, 0.45, 19.61], [2.98, 3.19, 19.61]], "relaxed_positions_A": [[3.02, 1.75, 6.91], [1.93, 4.48, 6.91], [3.75, 3.63, 7.37], [1.2, 0.89, 7.38], [4.55, 5.33, 8.2], [0.41, 2.59, 8.2], [2.89, 3.37, 9.36], [2.07, 0.63, 9.36], [3.49, 4.94, 10.64], [1.47, 2.2, 10.64], [4.49, 1.37, 10.75], [0.47, 4.11, 10.75], [2.13, 0.57, 12.02], [2.83, 3.31, 12.02], [0.44, 2.52, 13.16], [4.53, 5.26, 13.16], [1.46, 4.4, 13.49], [3.5, 1.67, 13.49], [2.18, 0.48, 14.73], [2.79, 3.22, 14.73], [0.3, 4.1, 15.6], [4.66, 1.36, 15.6], [1.03, 0.18, 16.83], [3.94, 2.92, 16.84], [2.06, 2.06, 17.19], [2.91, 4.8, 17.19], [4.63, 1.27, 18.29], [0.34, 4.01, 18.29], [0.56, 5.03, 31.54], [4.42, 2.29, 31.54], [3.73, 0.42, 31.09], [1.26, 3.16, 31.1], [2.04, 1.44, 30.3], [2.94, 4.18, 30.3], [0.52, 3.39, 29.01], [4.47, 0.65, 29.02], [3.74, 4.32, 28.31], [1.24, 1.58, 28.31], [2.0, 5.27, 27.59], [2.98, 2.53, 27.59], [0.49, 1.74, 26.32], [4.49, 4.48, 26.32], [3.73, 2.67, 25.6], [1.25, 5.41, 25.6], [2.01, 3.61, 24.87], [2.97, 0.87, 24.87], [0.51, 0.1, 23.6], [4.48, 2.84, 23.6], [3.7, 1.02, 22.89], [1.29, 3.76, 22.89], [2.04, 2.01, 22.11], [2.94, 4.75, 22.11], [0.41, 3.97, 20.98], [4.57, 1.23, 20.98], [3.95, 5.13, 19.68], [1.03, 2.39, 19.67], [2.0, 0.47, 19.62], [2.98, 3.21, 19.62]], "largest_force_eV_per_A": 0.024}, "notes_on_the_results": {"warnings": ["Alone, the slab of Pd₅B₂ has rearranged, moving an atom of Pd by 1.2 Å. Its bare levels are that slab's, and the work is measured against it.", "The method joins the film to the table's slab again only where under 0.5 J/m² of work is left, so this joined cell is the search's own, and may not be the lowest. A lower one would have a higher work, and could have another line-up and dipole.", "The comparison with measurements had each search's own bare slabs and joined cell, so it doesn't test a work that is found this way."]}, "run_times": ["structure search with the learned potential PET-MAD and D3 (58 atoms): 204 s on 16 vCPUs (AMD EPYC).", "r²SCAN+rVV10 relaxation of a slab in our DFT code, 7 runs (28 to 58 atoms): 42 to 163 s each on 16 vCPUs (Intel Xeon).", "r²SCAN+rVV10 single point of a slab in our DFT code, 7 runs (28 to 58 atoms): 49 to 214 s each on 16 vCPUs (Intel Xeon).", "r²SCAN+rVV10 single point of the table's slab in our DFT code (28 atoms): 28 s on 16 vCPUs (AMD EPYC)."]}